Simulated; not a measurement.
{"formula": "CsZnI3", "space_group": "Cmc2_1", "property": "electric field gradients and quadrupole couplings", "method": {"name": "r²SCAN+rVV10", "program": "dft", "known_error": "In our tests on 74 crystals, 83 quadrupole couplings of various elements lay typically 10% from the measured ones, and within 25% four times in five, though small ones can be far off."}, "notes": ["The gradients are for atoms at rest. Vzz is the tensor's principal value of largest size. A coupling is the size of eQVzz/h, for the isotope's tabulated quadrupole moment Q (Stone, IAEA, INDC(NDS)-0833, 2021). A site's number counts its element's sites in the structure's order.", "Spin–orbit coupling is left out, which can move the gradients at and beside I. In our tests it moved some heavy elements' by next to nothing, and Bi's in Bi₂Se₃ by over half.", "The remaining notes are on the crystal's structure and ground state.", "The gap of a halide in r²SCAN+rVV10 is typically 25 to 35% too narrow, by our tests.", "With spin–orbit coupling a gap in r²SCAN+rVV10 is usually too narrow, so it needn't be nearer the real one than the gap without."], "caution": "The crystal's structure or ground state is in some doubt; see the notes after the results.", "values": {"sites": {"Cs": {"Vzz_1e21_V_per_m2": 2.89, "asymmetry": 0.19, "isotope": "133Cs", "quadrupole_coupling_size_MHz": 0.24, "highest_NQR_line_MHz": 0.051}, "Zn": {"Vzz_1e21_V_per_m2": -2.79, "asymmetry": 0.37, "isotope": "67Zn", "quadrupole_coupling_size_MHz": 8.23, "highest_NQR_line_MHz": 2.41}, "I1": {"Vzz_1e21_V_per_m2": -33.5, "asymmetry": 0.53, "Vzz_axis": "along a", "isotope": "127I", "quadrupole_coupling_size_MHz": 557, "highest_NQR_line_MHz": 159}, "I2": {"Vzz_1e21_V_per_m2": 34.5, "asymmetry": 0.17, "Vzz_axis": "towards a neighbouring Zn", "isotope": "127I", "quadrupole_coupling_size_MHz": 574, "highest_NQR_line_MHz": 171}}}, "structure": {"cell": {"a": 8.385, "b": 14.44, "c": 6.89}, "sites": [["Cs", "4a", 0, 0.1269, 0], ["Zn", "4a", 0, 0.4275, 0.1219], ["I", "4a", 0, 0.3991, 0.5048], ["I", "8b", 0.2342, 0.1429, 0.5052]], "relaxed_in": "r²SCAN+rVV10", "starting_structure": "a calculated one from the Alexandria database"}, "ground_state": {"method": "r²SCAN+rVV10", "program": "dft", "energy_above_hull_meV_per_atom": 2, "magnetic_order": "none"}, "notes_on_the_results": {"notes": ["By Löwdin's projections, I1's p orbital along the axis of Vzz holds 1.91 electrons, and the two across it 1.78 each on average; I2's p orbital along the axis of Vzz holds 1.72 electrons, and the two across it 1.88 each on average. These counts move charge from anions to cations, so they compare only between sites with like neighbours, and to about 0.03 electron. In our tests an imbalance of under 0.2 electron followed the gradient poorly.", "The remaining notes are on the crystal's structure and ground state.", "Learned potentials relaxed some other structures of this formula and put them higher, and DFT didn't calculate them, so one may still be lower."]}, "run_times": {"this_property": ["r²SCAN+rVV10 single point with electric field gradients (10 atoms, 90 k-points): 75 s on 4 vCPUs (Intel Xeon).", "r²SCAN+rVV10 single point (10 atoms, 90 k-points): 1.7 min on 4 vCPUs (Intel Xeon).", "Together these used 12 vCPU-minutes."]}}